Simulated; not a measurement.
{"formula": "Ba3BPS7", "space_group": "Pnma", "property": "vacancy", "of": {"defect": "P vacancy", "charge": 0}, "method": {"name": "r²SCAN+rVV10 supercell, relaxed in a fixed cell", "program": "dft", "known_error": "In 25 pure metals the vacancy's energy was 0.3 eV from the measured one on average and up to 1.1 eV off, and five vacancies other than O's in compounds with a gap were 0.2 to 1.1 eV too low; no alloy or metallic compound was checked, and of magnetic compounds only two oxides, whose O vacancies were 0.3 and 0.9 eV too high."}, "notes": ["It is in a supercell of 96 atoms that repeats every 11.0 Å.", "In the compound the chemical potential of P is at most its element's, and wherever it is lower, the vacancy costs less by as much.", "Only the neutral defect was calculated, though in a crystal with a gap a charged one may cost less.", "The remaining notes are on the crystal's structure and ground state.", "The gap in r²SCAN+rVV10 is typically 20 to 30% too narrow, by our tests."], "values": {"formation_energy_with_its_atom_put_in_its_element_eV": 3.69, "the_same_with_no_atom_moved_eV": 7.57, "element_as": "black P (space group Cmce; measured enthalpies usually start from red P or else from white P, which lies higher)", "change_of_net_moment_muB": 1.0}, "structure": {"cell": {"a": 8.809, "b": 6.583, "c": 21.145}, "sites": [["Ba", "4c", 0.0054, 0.25, 0.1016], ["Ba", "4c", 0.4125, 0.25, 0.7753], ["Ba", "4c", 0.4891, 0.25, 0.076], ["B", "4c", 0.2599, 0.25, 0.2259], ["P", "4c", 0.2401, 0.25, 0.9433], ["S", "4c", 0.0939, 0.25, 0.8685], ["S", "4c", 0.2067, 0.25, 0.3094], ["S", "4c", 0.4655, 0.25, 0.9189], ["S", "8d", 0.213, 0.5023, 0.998], ["S", "8d", 0.2215, 0.5152, 0.6814]], "relaxed_in": "r²SCAN+rVV10", "starting_structure": "a measured one from the Crystallography Open Database"}, "ground_state": {"method": "r²SCAN+rVV10", "program": "dft", "energy_above_hull_meV_per_atom": 0, "magnetic_order": "none"}, "notes_on_the_results": {"notes": ["Relaxing moves the nearest atoms: 4 S by between 1.51 Å inwards and 0.38 Å outwards. The distances that shorten by 0.4 Å or more, to under 3.6 Å, are 2 S–S from 3.24 to 2.04 Å and 1 S–S from 3.44 to 2.72 Å.", "The crystal's gap in r²SCAN+rVV10 is 2.54 eV, and the vacancy leaves 1.0 electrons in it, about 0.6 eV above the valence band, and 1.0 empty states in it, about 1.5 eV above the valence band.", "A learned potential (PET-OMat) gave DFT its first guess. It also pushed the atoms around this vacancy to look for other minima, and the lowest that it reached in that way led DFT to the same energy as another starting structure. From the undistorted crystal, DFT reached the same energy. Nine further starting structures for DFT had a new bond or two between the vacancy's anions, or one anion moved into the empty site. Those gave no clearly lower form. Also relaxed: the same site from a starting structure with bonded anions, 0.22 eV higher (its largest move is S's 1.25 Å, its shortest new contact is S–S at 2.04 Å and its highest filled level lies about 0.5 eV above the valence band); the same site from a starting structure with an anion in the empty site, 0.28 eV higher (its largest move is S's 1.70 Å, its shortest new contact is S–S at 2.05 Å and its highest filled level lies about 1.0 eV above the valence band); the same site from a starting structure with bonded anions, 0.86 eV higher (its largest move is S's 0.83 Å, its shortest new contact is S–S at 2.03 Å and its highest filled level lies about 0.4 eV above the valence band)."]}, "run_times": {"this_property": ["The learned potential PET-OMat, relaxations of a supercell with a vacancy (95 atoms, 1 defect position): 92 s on 16 vCPUs (AMD EPYC).", "r²SCAN+rVV10 relaxation in a fixed cell, 25 runs (4 k-points): from 56 s (95 atoms, 11 steps) to 3.7 min (95 atoms, 12 steps) on 16 vCPUs, summing to 42 min.", "r²SCAN+rVV10 single point, 29 runs: from 11 s (48 atoms, 8 k-points) to 2.3 min (95 atoms, 4 k-points, spin-polarised) on 16 vCPUs, summing to 33 min.", "Together these used 20 vCPU-hours.", "Its runs, timed or not, include those on the perfect crystal, but not any shared ones behind its element's energy."]}}